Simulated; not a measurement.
{"formula": "YRu6As4", "space_group": "P-6m2", "property": "orbital make-up of the electronic states", "method": {"name": "r²SCAN, with Löwdin's projections of the states", "program": "our DFT code", "known_error": "In our tests on 61 crystals, our DFT code and VASP agreed within 0.05 eV on a centre and 1 point on a share nine times in ten, but another choice of orbitals often changes a share by 10 to 60% of itself, and typically moves a centre by 0.1 eV, or by 0.3 for an early metal's d and 0.7 for a metal's p."}, "notes": ["Our DFT code projects the states on free atoms' orbitals, made orthogonal by Löwdin's method, and our own script averages over energy, so counts and shares are approximate.", "A shell's centre is the mean energy of the middle 80% of its filled states, over all its element's atoms, and its marks are the means around their 10% and 90% points. Its count includes its share of the bonds, so a formally empty shell has one too.", "Energies are from the Fermi level, and states are counted down to −12 eV, or −17 for Y 4d, As 4s and As 4p. A shell may have gaps between its marks, so its centre is a mean and needn't be a level. Weight in a distant band can pull a mark far out, and the centre too.", "Densities of states are of both spins, and are converged to about 5%, except beside narrow peaks and in dips. Those at the Fermi level are averaged over about 0.1 eV, so beside a steep edge they take in its tail.", "The rest of the states lies in shells that aren't named, such as most elements' outer s, or in no orbital, as between the atoms. Most metals' empty p shells aren't projected on, so their neighbours' counts and shares take in part of that weight.", "The d shell of Y is wide enough to take in part of the neighbours' states, so its weight in the filled states and at the Fermi level can be too high."], "structure": {"cell": {"a": 7.126, "c": 3.831}, "sites": [["Y", "1a", 0, 0, 0], ["Ru", "3j", 0.5358, 0.4642, 0], ["Ru", "3k", 0.2008, 0.7992, 0.5], ["As", "1c", "1/3", "2/3", 0], ["As", "3k", 0.8109, 0.1891, 0.5]], "relaxed_in": "r²SCAN", "starting_structure": "a calculated one from the Alexandria database"}, "values": {"filled_shells": {"Y 4d": {"electrons_per_atom": 2.1, "centre_eV": -2.96, "lower_mark_eV": null, "upper_mark_eV": -0.7}, "Ru 4d": {"electrons_per_atom": 7.3, "centre_eV": -2.48, "lower_mark_eV": -5.5, "upper_mark_eV": -0.6}, "As 4s": {"electrons_per_atom": 1.5, "centre_eV": -12.35, "lower_mark_eV": -13.3, "upper_mark_eV": -7.9}, "As 4p": {"electrons_per_atom": 3.3, "centre_eV": -4.88, "lower_mark_eV": -6.7, "upper_mark_eV": -2.0}}, "states_at_the_fermi_level_per_eV_per_atom": 0.43, "mean_states_per_eV_per_atom_in_ranges_from_the_fermi_level": {"−1.5 to 0 eV": 1.13, "−0.3 to 0 eV": 0.49, "0 to 0.3 eV": 0.45, "0 to 1.5 eV": 0.44}, "shares_at_the_fermi_level_percent": {"Ru 4d": 76, "As 4p": 11, "Y 4d": 5, "As 4s": 3, "the rest": 5}, "states_at_the_fermi_level_per_eV_per_atom_of_its_element": {"Y 4d": 0.25, "Ru 4d": 0.6, "As 4s": 0.037, "As 4p": 0.14}}, "ground_state": {"method": "r²SCAN", "program": "our DFT code", "energy_above_hull_meV_per_atom": 19, "magnetic_order": "none"}, "notes_on_the_results": {"notes": ["Part of Y 4d lies far down, among the s bands, which pull its lower mark down to −8.9 eV, so that isn't given as a value.", "Within 1.5 eV of the Fermi level the density of states, per eV and atom and averaged over about 0.1 eV, is highest (1.64) at −0.95 eV. It stays above half of that from −1.63 to −0.43 eV, which reaches beyond those 1.5 eV. Within 1.5 eV of the Fermi level it is lowest (0.31) at +0.45 eV."]}, "run_times": {"this_property": ["Our DFT code, r²SCAN single point with density of states (11 atoms, 324 k-points, 2,057-point k-mesh for the density of states): 32 s on 16 vCPUs (AMD EPYC)."]}}